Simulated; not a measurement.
{"formula": "NiFe2Te2", "space_group": "Ibam", "property": "band gap", "method": {"name": "HSE06, without phonons or spin–orbit coupling", "program": "dft", "known_error": "In our tests on 44 magnetic insulators of 3d metals, HSE06 missed the measured gap, mostly an edge of absorption, by 0.7 eV on average, and was usually too wide."}, "notes": ["Whether the gap is direct is judged in the zone of the magnetic cell, which is twice as large as the crystal's primitive cell and folds its bands.", "Spin–orbit coupling, which is left out, may narrow or close this gap.", "In our tests on 257 tellurides, it took 0.2 eV off the gap in the median, and up to 0.6.", "HSE06 can open a false gap in a magnetic chalcogenide, pnictide or intermetallic compound of V, Cr, Fe, Co or Ni that is really a metal, or make a real gap far too wide: in one of our tests three times the measured one.", "HSE06 with spin–orbit coupling isn't set up here for magnets.", "The remaining notes are on the crystal's structure and ground state.", "r²SCAN+rVV10 can give a metal moments that are too large, or that the real one lacks, and can choose the wrong order."], "caution": "The crystal's structure or ground state is in some doubt; see the notes after the results.", "structure": {"cell": {"a": 6.13, "b": 14.004, "c": 4.703}, "sites": [["Ni", "4a", 0, 0, 0.25], ["Fe", "8j", 0.1477, 0.4429, 0], ["Te", "8j", 0.2368, 0.1335, 0]], "relaxed_in": "r²SCAN+rVV10", "starting_structure": "a calculated one from the Alexandria database"}, "values": {"band_gap_eV": 0.43, "gap_type": "indirect", "least_direct_gap_eV": 0.74, "band_gap_with_spin_orbit_eV": null}, "ground_state": {"method": "r²SCAN+rVV10", "program": "dft", "energy_above_hull_meV_per_atom": 62, "band_gap_eV": 0.0, "band_gap_with_spin_orbit_eV": 0.0, "magnetic_order": "antiferromagnetic"}, "notes_on_the_results": {"notes": ["The remaining notes are on the crystal's structure and ground state.", "In its magnetic order, a distortion shifts atoms by up to 0.07 Å, which is averaged out in the structure that is given.", "The ground state's bands, in r²SCAN+rVV10, touch or overlap only slightly, and that functional can close a real gap."]}, "run_times": {"this_property": ["HSE06 single point with band energies, 3 runs (20 atoms, 36 k-points, spin-polarised): from 2.8 min (bands at 7 k-points) to 3.0 min (bands at 5 k-points) on 32 vCPUs (AMD EPYC), summing to 8.8 min.", "PBEsol+U single point, 2 runs (20 atoms, 9 k-points, spin-polarised): 30 to 55 s each on 4 vCPUs (AMD EPYC).", "PBEsol+U search for the lowest filling of the orbitals (20 atoms, 9 k-points, spin-polarised, light settings): 9.8 min on 4 vCPUs (AMD EPYC).", "Together these used 5.5 vCPU-hours."]}}